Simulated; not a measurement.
{"formula": "Ir2ZnAl", "space_group": "P4/mmm", "property": "relaxed structure and formation energy", "method": {"name": "r²SCAN", "program": "our DFT code", "known_error": "On alloys and other crystals with few anions or none in our tests, it missed measured formation enthalpies by 0.05 eV per atom and volumes by 1.5% on average. Its competing phases and elements may have used any of our builds. Put on one zero, their energies agreed within 0.13 meV per atom in nine of ten, but about one magnetic run in fifty ended in another state."}, "notes": ["A learned potential took the relaxation's first steps, and DFT finished it. No distortion of lower symmetry was looked for, except any that an order of spins or orbitals brings, so the crystal may be unstable against one.", "The values with spin–orbit coupling rest on a further run, with no atom moved. All the others leave it out. In our tests on six compounds, our DFT code and VASP differed by 0.01 eV per atom on average in the coupling's effect on the formation energy.", "The hull is built from a list of measured and predicted phases of these elements, in the same method. Most of those were relaxed by a learned potential and then loosely by DFT, which in a few left the potential's cell as it was.", "In our tests the cohesive energies of 22 transition metals missed by 0.4 eV per atom on average, and a compound carries its elements' errors in proportion.", "The states at the Fermi level are averaged over about 0.1 eV.", "The formation energy is relative to fcc Ir, hcp Zn and fcc Al."], "structure": {"cell": {"a": 2.99, "c": 6.013}, "sites": [["Ir", "2g", 0, 0, 0.255], ["Zn", "1c", 0.5, 0.5, 0], ["Al", "1d", 0.5, 0.5, 0.5]], "relaxed_in": "r²SCAN", "before_relaxation": {"source": "a calculated one from the Open Quantum Materials Database", "space_group": "P4/mmm", "cell": {"a": 3.015, "c": 6.074}, "sites": [["Ir", "2g", 0, 0, 0.2562], ["Zn", "1c", 0.5, 0.5, 0], ["Al", "1d", 0.5, 0.5, 0.5]]}}, "values": {"formation_energy_eV_per_atom": -0.681, "energy_above_hull_meV_per_atom": 0, "cohesive_energy_eV_per_atom": 5.51, "band_gap_eV": 0.0, "states_at_fermi_level_per_eV_per_atom": 0.21, "unenhanced_sommerfeld_coefficient_mJ_per_K2_per_mol_of_atoms": 0.5, "density_g_per_cm3": 14.73, "volume_Å3_per_atom": 13.44, "magnetic_order": "none", "formation_energy_with_spin_orbit_eV_per_atom": -0.652, "band_gap_with_spin_orbit_eV": 0.0, "states_at_fermi_level_with_spin_orbit_per_eV_per_atom": 0.24, "dimensions_of_bonding": 3, "is_polar": false, "nearest_neighbours_Å": {"Ir–Al": 2.58, "Ir–Zn": 2.61}, "neighbours": {"Ir": "4 Al at 2.58 Å, 4 Zn at 2.61 Å and 6 Ir (1 at 2.95, 4 at 2.99 and 1 at 3.07 Å)", "Zn": "8 Ir at 2.61 Å, 4 Zn at 2.99 Å and 2 Al at 3.01 Å", "Al": "8 Ir at 2.58 Å, 4 Al at 2.99 Å and 2 Zn at 3.01 Å"}, "lowest_mixture_of_other_formulas": [{"formula": "Ir3ZnAl2", "space_group": "P4/mmm", "share_of_atoms": 0.75, "formation_energy_eV_per_atom": -0.823, "structure_is_from": "Alexandria"}, {"formula": "IrZn", "space_group": "C2/m", "share_of_atoms": 0.25, "formation_energy_eV_per_atom": -0.24, "structure_is_from": "OQMD"}], "energy_above_that_mixture_meV_per_atom": -4}, "notes_on_the_results": {"notes": ["An estimate puts this formula's other structure higher. It rests on a stored DFT result in VASP's r²SCAN, shifted by a fit to the scale of our DFT code's r²SCAN. Only the shift depends on a structure that a learned potential relaxed. The nearest is in space group Fm-3m, and is estimated to lie about 10 meV per atom higher.", "The relaxed crystal is itself among the listed phases, one from OQMD.", "No lower state came from starting with parallel spins."]}, "run_times": {"relaxation_and_ground_state": ["The learned potential PET-MAD, first guess at the structure, which DFT may not use (4 atoms): 14 s on 4 vCPUs (Intel Xeon).", "Our DFT code, r²SCAN single point, 4 runs (4 atoms): from 5 s (576 k-points, light settings) to 8 s (576 k-points, spin-polarised, light settings) on 4 vCPUs (AMD EPYC), summing to 27 s.", "Our DFT code, r²SCAN relaxation (4 atoms, 648 k-points, 4 steps): 8 s on 4 vCPUs (AMD EPYC).", "Our DFT code, r²SCAN relaxation (4 atoms, 3,872 k-points, 5 steps): 12 s on 16 vCPUs (AMD EPYC).", "Our DFT code, r²SCAN single point with band energies (4 atoms, 810 k-points, bands at 364 k-points): 9 s on 4 vCPUs (AMD EPYC).", "Our DFT code, r²SCAN single point with density of states (4 atoms, 2,744 k-points): 14 s on 4 vCPUs (AMD EPYC).", "Our DFT code, r²SCAN+SOC single point with density of states (4 atoms, 2,744 k-points): 14 s on 16 vCPUs (AMD EPYC).", "Together these used 12 vCPU-minutes."]}}